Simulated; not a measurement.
{"formula": "C8H8O4F2", "space_group": "P-1", "property": "refractive index and optical absorption", "method": {"name": "r²SCAN+rVV10 by independent particles, moved to HSE06's gap, without excitons, local fields, phonons or spin–orbit coupling", "program": "dft", "known_error": "In our tests on three crystals of molecules or rare-gas atoms the refractive index was 6 to 9% too high, partly because their relaxed cells are denser than the measured ones."}, "notes": ["Local fields, which are strong in a molecule or a molecular ion, would lower the index most along its bonds, and can halve the birefringence, though they hardly changed a carbonate's.", "The onsets rest on HSE06's gap, which is too narrow in such crystals, and leave out excitons, which lower a real edge and so take back much of that error, or reverse it. In our two tests, that gap lay 0.3 and 0.4 eV above the measured edge of absorption.", "The remaining notes are on the crystal's structure and ground state.", "In a crystal of molecules, the gap in r²SCAN+rVV10 was typically 35 to 45% narrower than by G₀W₀ in our tests."], "values": {"refractive_index_at_long_wavelengths": 1.76, "electronic_permittivity": 3.17, "refractive_index_at_589_nm": 1.85, "refractive_index_at_589_nm_by_polarisation": {"at 21° from c": 1.47, "at 27° from b": 1.7, "at 38° from a": 2.37}, "birefringence_at_long_wavelengths": 0.666, "birefringence_at_589_nm": 0.896, "abbe_number": 9.0, "onset_of_direct_absorption_at_1_per_μm_eV": 3.32, "onset_above_band_gap_eV": 0.03, "onset_of_direct_absorption_at_10_per_μm_eV": 3.4, "direct_absorption_at_589_nm_per_μm": 0, "efficiency_of_an_ideal_solar_cell_0.5_μm_thick_by_direct_absorption_percent": 2.1}, "structure": {"cell": {"a": 5.5, "b": 6.356, "c": 6.176, "alpha": 104.88, "beta": 106.74, "gamma": 95.74}, "sites": [["C", "2i", 0.0589, 0.4128, 0.033], ["C", "2i", 0.167, 0.8261, 0.5889], ["C", "2i", 0.3103, 0.4423, 0.1581], ["C", "2i", 0.439, 0.2651, 0.2257], ["H", "2i", -0.0281, 0.7353, 0.4873], ["H", "2i", 0.0542, 0.7524, 0.0186], ["H", "2i", 0.1686, 0.953, 0.7463], ["H", "2i", 0.2546, 0.9001, 0.4818], ["O", "2i", 0.3262, 0.0771, 0.1815], ["O", "2i", 0.309, 0.6621, 0.6602], ["F", "2i", 0.4647, 0.6416, 0.2283]], "relaxed_in": "r²SCAN+rVV10", "starting_structure": "a measured one from the Crystallography Open Database"}, "ground_state": {"method": "r²SCAN+rVV10", "program": "dft", "energy_above_hull_meV_per_atom": 305, "magnetic_order": "none"}, "notes_on_the_results": {"notes": ["Every transition is moved up by 0.83 eV, which makes the least direct gap 3.32 eV, as in HSE06. The band gap in HSE06 is 3.29 eV, and without phonons nothing is absorbed between the two.", "The transition across r²SCAN+rVV10's least direct gap, at Γ, is allowed: its Kane energy 2|p|²/m is 1.87 eV, as a mean over polarisations.", "Some polarisation reaches 1 per μm at 3.32 eV, but from 4.15 to 4.54 eV none does, and only at 4.82 eV do they all. The first polarisation lies at 40° from a and the last nearly perpendicular to the ab plane, 56° apart. In between, the strongest absorption falls back to 0.00 per μm, at 4.22 eV.", "Up to 10 eV, the mean ε₂, smoothed by 0.1 eV, has peaks of 7.9 at 3.7 eV, 0.89 at 5.3 eV, 1.4 at 7.4 eV and 1.3 at 9.9 eV.", "The mean indices, the absorption, its onsets and the efficiency are from n and k averaged over the three principal polarisations, whose permittivities are the eigenvalues of the complex tensor. The electronic permittivity is the mean of those eigenvalues in the static limit, and so needn't be the mean index squared.", "At photon energies where a polarisation has a negative ε₁ and an ε₂ under 0.05, it reflects light and hardly absorbs it, so its k counts as zero in the absorption, the onsets and the efficiency.", "The remaining notes are on the crystal's structure and ground state.", "Its volume ends 10% smaller and its cell's c ends 6% shorter than in the measured structure from which it began. The calculation leaves out thermal and zero-point expansion."]}, "run_times": {"this_property": ["HSE06 single point with band energies (22 atoms, 48 k-points, bands at 4 k-points): 13 s on 16 vCPUs (AMD EPYC).", "r²SCAN+rVV10 single point with independent-particle optics (22 atoms, 96 k-points, 48-point k-mesh for the optics, 90 bands, k·p interpolation between the k-points): 13 s on 16 vCPUs (AMD EPYC).", "r²SCAN+rVV10 single point with independent-particle optics (22 atoms, 96 k-points, 1 k-point for the optics, 29 empty bands): 13 s on 16 vCPUs (AMD EPYC).", "Together these used 10 vCPU-minutes."]}}